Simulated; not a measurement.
{"formula": "SrMg30TiO32", "space_group": "P4/mmm", "property": "magnetic ground state among collinear orders", "method": {"name": "r²SCAN+U (U = 1.4 eV on Ti)", "program": "dft", "known_error": "On oxides and halides with a U in our tests, it told rightly whether a magnet has a net moment or is an antiferromagnet in 158 of 184, missed measured ordered moments by 0.3 μB on average, and gave an order to 10 of 11 that really have none. Its competing phases and elements may have used any of our builds. Put on one zero, their energies agreed within 0.13 meV per atom in nine of ten, but about one magnetic run in fifty ended in another state."}, "notes": ["The moments are spins alone, and a site's is that within a sphere whose radius is about 0.4 of its atom's shortest bond.", "In our tests on oxides, the gap in r²SCAN with a U missed measured ones by 0.5 eV on average, and was about as often too wide as too narrow."], "caution": "Some of these results are doubtful; see the notes after them.", "structure": {"cell": {"a": 8.507, "c": 8.526}, "sites": [["Sr", "1a", 0, 0, 0], ["Mg", "1b", 0, 0, 0.5], ["Mg", "1d", 0.5, 0.5, 0.5], ["Mg", "2e", 0, 0.5, 0.5], ["Mg", "2f", 0, 0.5, 0], ["Mg", "4j", 0.253, 0.253, 0], ["Mg", "4k", 0.2506, 0.2506, 0.5], ["Mg", "8s", 0.2553, 0, 0.2556], ["Mg", "8t", 0.2504, 0.5, 0.2519], ["Ti", "1c", 0.5, 0.5, 0], ["O", "2g", 0, 0, 0.2703], ["O", "2h", 0.5, 0.5, 0.2611], ["O", "4i", 0, 0.5, 0.2543], ["O", "4l", 0.27, 0, 0], ["O", "4m", 0.2533, 0, 0.5], ["O", "4n", 0.2482, 0.5, 0], ["O", "4o", 0.2493, 0.5, 0.5], ["O", "8r", 0.2498, 0.2498, 0.2495]], "relaxed_in": "r²SCAN+U (U = 1.4 eV on Ti)", "starting_structure": "a calculated one from the Materials Project"}, "values": {"magnetic_order": "ferromagnetic", "kind_of_order_is_decided_in_this_method": false, "net_moment_μB_per_formula_unit": 2.0, "magnetisation_T": 0.038, "site_moments_μB": {"Ti": 1.33}}, "ground_state": {"method": "r²SCAN+U", "program": "dft", "energy_above_hull_meV_per_atom": 62}, "notes_on_the_results": {"notes": ["The lowest calculated mixture of competing phases rests on the fitted energy of Ti, with which that metal's compounds are usually off by 0.1 eV for each of its atoms, and seldom by over 0.3. Alloys and other metal-rich compounds of Ti are left out in r²SCAN+U, and one of them might lower the mixture.", "The magnetic order is undecided, since the lowest states are too close to rank with confidence. One of them has opposed spins and no net moment, and the values are for another. The spins lie 8.5 Å or more apart and hardly couple, so they would be paramagnetic at all but the lowest temperatures.", "This is the lowest state found from seven collinear starts. With the full k-points, and relaxed only where that promised a gain, the best other state, in which the share of Ti–Ti pairs that are opposed is none at 8.51 Å and all at 8.53 Å, lies within 0.1 meV per Ti of it.", "The electrons with a U may settle in several states, and this is the lowest that a search found in this cell."]}}